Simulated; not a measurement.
{"material": "amorphous SiO₂/largely crystalline HfO₂ with an oxide layer of Ta, at 3.6×10¹⁴ cations/cm²", "family": "thinner and thicker dipole layers between amorphous silica and largely crystalline hafnia", "design": {"dopant": "Ta", "codopant": null, "share": 50, "cations": 4}, "added_cations_1e14_per_cm2": {"Ta": 3.63}, "method": "Learned potentials made this structure. NEP89 quenched the two films, and PET-MAD relaxed them, and then, with every mass set to 25 u, melted the middle of the stack at 5000 K, held it at 3200 K for 4.5 ps, cooled it to 1400 K in 9 ps and then to 100 K, and relaxed it. r²SCAN at 500 eV (PAW, Γ point, dipole correction) then relaxed it for up to 12 steps, towards 0.12 eV/Å. Atoms tagged 0 stayed where the potentials put them, and those tagged 2 moved as one body. The undoped stacks' and crystalline oxides' values were calculated beforehand in the DFT code, with the same PAW files. A threshold shift is the vacuum step of a blank, which is the same stack with a layer of HfO₂, less this stack's. The blank's layer has as many cations as this one. What HSE06 adds to the blank is taken from a blank with eight. No cell was tested for whether bonds still join the silica to the hafnia.", "check_against_measurements": "At this dose the method failed its check. With La, Al and Y, mean shifts from the blank were 0.165 V off, where predicting no shift gives 0.166, though the three came out in the measured order. From the stack with no layer, which wasn't the check's zero, they were 0.05 V off. The measured values were interpolated or scaled from other doses, and the other elements and quantities are unchecked at this one. Measured with Ta alone, in other stacks: about +0.1 V from a cap of unknown dose (Sato et al., VLSI Symposium 2008).", "limits": "There is no silicon channel, gate metal or fixed charge, and the layer was put at the interface by hand. The potentials have no explicit long-range electrostatics. PET-MAD's energies favour large dipoles more than r²SCAN's do, so it probably exaggerates differences between layers. The slab's free faces can set its gap. The melt's height is fixed by an assumed volume for each oxide, which the added thickness mostly repeats.", "note": "This is one small glass. Its step scatters from glass to glass by 0.6 to 1.2 V, depending on the layer, so only the mean of many is a prediction. A state's shares are as the DFT code divides it among the atoms, and another division would give other shares.", "zero_of_the_shifts": "The blank only adds HfO₂ to HfO₂, which should shift nothing, yet its vacuum step lies 0.21 ± 0.05 V from that of the stack with no layer, for an unknown cause. So the zero of these shifts is unsure by about that much, and those from the blank were mostly more negative than the measured ones.", "threshold_shift_of_all_cells_V": {"mean": -0.264, "standard_error": 0.068, "cells": 128, "mean_from_the_stack_with_no_layer": -0.051}, "r2SCAN": {"vacuum_step_hafnia_less_silica_eV": -0.984, "slab_gap_eV": 3.549, "highest_filled_state_shares": {"O": 0.93, "Si": 0.0, "Hf": 0.07, "Ta": 0.0}, "lowest_empty_state_shares": {"O": 0.35, "Si": 0.0, "Hf": 0.12, "Ta": 0.52}, "threshold_shift_V": 0.306, "largest_force_left_eV_per_angstrom": 0.055, "dopants": {"Ta": {"effective_coordination_number": 5.17, "oxygen_bond_angstrom": 1.953, "share_of_its_oxygens_on_Si": 0.24, "share_of_its_oxygens_on_Hf": 0.86}}, "Si_O_Si_bridges": 43, "oxygens_on_one_Si": 10, "O_O_bonds": 0}, "structure_from_the_learned_potentials": {"cell_angstrom": [10.5, 10.5, 28.0], "elements": "O Si O Si O O O O O O Si O Si O O O O Si O Si O O O Si O O Si O O O O Si Si Si O O Si O Si O O O O O O O Si Si Si O Si O Si Si O Si O O O O Si O Si Si O O O O O O Si O O Hf O O O O O O O Hf O O Hf O O Hf Hf Hf Hf O O O O O Hf O O O O O Hf O Hf Hf Hf O Hf O Hf Hf O O O Hf O Hf Hf O O O O Hf O O O O O O Hf O O Hf O O Hf O O Hf Hf O O O O O O O O O Ta Ta O O O Ta Ta O", "tags": "10001100010110110101101110011001111100011100111000100111100001000000010011211212221112221112221121211221212112211211211221221222211222112112221111111111111111", "positions_angstrom": [[1.279, 3.047, 10.251], [8.499, 0.38, 6.432], [6.005, 5.307, 8.024], [9.253, 5.872, 6.967], [9.268, 3.344, 11.37], [7.008, 3.725, 9.878], [2.183, 1.842, 8.213], [8.112, 10.235, 7.875], [0.698, 2.908, 6.292], [3.187, 9.461, 15.037], [9.8, 2.844, 7.139], [0.004, 5.268, 10.139], [1.0, 1.745, 9.328], [5.594, 0.103, 7.406], [4.053, 4.746, 12.256], [9.226, 6.71, 13.292], [1.512, 9.627, 7.881], [8.044, 6.564, 12.174], [10.091, 1.973, 8.476], [9.805, 6.682, 9.723], [4.478, 4.64, 9.803], [7.318, 10.379, 5.42], [6.388, 1.029, 9.699], [4.114, 5.778, 10.987], [6.983, 7.824, 12.266], [7.854, 5.862, 6.135], [1.434, 7.113, 6.118], [1.754, 9.005, 12.05], [2.895, 8.567, 9.791], [1.994, 0.681, 5.852], [9.397, 4.352, 7.506], [1.887, 7.891, 10.87], [1.147, 0.041, 12.029], [5.23, 2.851, 14.94], [6.431, 10.482, 16.877], [6.485, 8.968, 9.528], [5.011, 2.874, 6.217], [5.503, 6.865, 5.917], [4.252, 7.87, 5.924], [8.543, 6.84, 10.674], [5.68, 10.021, 11.704], [1.056, 0.553, 10.456], [9.069, 6.907, 8.23], [4.816, 9.271, 5.209], [0.435, 7.777, 10.139], [2.582, 6.44, 11.103], [7.64, 3.563, 11.38], [2.5, 8.381, 8.273], [2.096, 2.129, 6.608], [8.59, 2.023, 6.41], [6.037, 8.504, 11.056], [5.71, 4.23, 5.636], [5.738, 3.947, 8.9], [0.258, 3.996, 11.129], [7.426, 5.016, 12.177], [5.809, 1.128, 11.236], [1.217, 4.014, 12.438], [1.685, 7.072, 7.737], [0.053, 6.23, 5.999], [9.991, 10.393, 6.126], [1.025, 9.971, 6.351], [5.038, 7.154, 10.907], [6.66, 10.376, 8.587], [6.28, 5.552, 6.423], [3.852, 8.416, 7.391], [5.303, 1.534, 5.335], [3.381, 3.003, 6.183], [5.571, 2.79, 7.762], [1.128, 8.597, 5.523], [2.104, 1.028, 13.004], [5.718, 0.02, 5.782], [2.946, 6.941, 5.432], [9.716, 7.875, 17.165], [9.57, 0.128, 14.617], [6.31, 9.265, 20.971], [2.508, 5.852, 16.678], [8.304, 10.373, 19.122], [6.307, 4.018, 20.973], [7.873, 5.149, 19.078], [8.06, 3.692, 22.784], [8.059, 8.943, 22.784], [4.557, 5.132, 21.266], [4.527, 7.838, 18.88], [2.484, 3.441, 18.127], [9.568, 6.293, 18.495], [9.808, 9.266, 20.968], [1.066, 1.25, 22.731], [8.058, 10.381, 21.258], [1.13, 4.085, 16.915], [3.029, 1.643, 18.715], [4.586, 9.45, 17.495], [9.811, 1.291, 20.777], [4.56, 1.25, 22.731], [2.806, 4.019, 20.973], [10.2, 0.045, 12.742], [9.063, 0.428, 16.834], [4.56, 10.38, 21.259], [4.362, 10.465, 19.093], [1.057, 3.69, 22.791], [5.989, 5.364, 17.222], [3.395, 0.77, 16.804], [6.309, 6.542, 20.782], [2.808, 7.796, 22.363], [6.095, 1.537, 14.654], [2.808, 2.543, 22.358], [5.896, 6.013, 15.394], [9.809, 2.545, 22.359], [0.946, 7.375, 14.774], [3.055, 3.05, 12.381], [1.054, 8.943, 22.785], [1.058, 5.13, 21.266], [9.754, 1.358, 18.622], [4.721, 2.586, 19.149], [2.811, 1.296, 20.771], [8.749, 8.884, 15.137], [2.967, 6.455, 18.583], [4.554, 3.69, 22.787], [8.087, 9.174, 17.502], [6.241, 6.79, 18.72], [9.812, 4.015, 20.972], [8.052, 1.253, 22.728], [10.275, 3.148, 17.991], [1.065, 6.502, 22.735], [1.057, 10.382, 21.258], [7.679, 2.448, 17.947], [2.813, 6.546, 20.779], [2.807, 9.27, 20.976], [9.808, 6.542, 20.781], [8.06, 6.502, 22.737], [4.609, 5.307, 19.175], [6.118, 3.657, 18.494], [6.307, 1.292, 20.772], [4.56, 8.939, 22.784], [6.31, 7.794, 22.363], [1.083, 0.628, 18.969], [8.561, 1.804, 14.883], [9.809, 7.798, 22.36], [5.689, 4.313, 14.483], [5.617, 2.84, 16.574], [6.307, 2.544, 22.356], [8.06, 5.132, 21.264], [4.559, 6.499, 22.741], [1.011, 5.765, 18.988], [8.05, 7.685, 18.932], [6.901, 2.198, 11.943], [3.735, 2.554, 14.312], [4.244, 6.995, 14.857], [2.765, 8.277, 17.338], [10.064, 5.55, 16.512], [1.517, 2.548, 15.644], [9.537, 7.058, 15.221], [2.419, 0.961, 15.133], [6.246, 8.094, 17.079], [4.366, 1.873, 11.387], [0.858, 0.016, 15.375], [7.269, 1.565, 16.27], [2.643, 7.705, 15.506], [7.782, 6.381, 15.342]]}, "structure_after_r2SCAN": {"cell_angstrom": [10.5, 10.5, 28.0], "elements": "O Si O Si O O O O O O Si O Si O O O O Si O Si O O O Si O O Si O O O O Si Si Si O O Si O Si O O O O O O O Si Si Si O Si O Si Si O Si O O O O Si O Si Si O O O O O O Si O O Hf O O O O O O O Hf O O Hf O O Hf Hf Hf Hf O O O O O Hf O O O O O Hf O Hf Hf Hf O Hf O Hf Hf O O O Hf O Hf Hf O O O O Hf O O O O O O Hf O O Hf O O Hf O O Hf Hf O O O O O O O O O Ta Ta O O O Ta Ta O", "tags": "10001100010110110101101110011001111100011100111000100111100001000000010011211212221112221112221121211221212112211211211221221222211222112112221111111111111111", "positions_angstrom": [[1.23, 2.928, 10.364], [8.499, 0.38, 6.432], [6.005, 5.307, 8.024], [9.253, 5.872, 6.967], [9.155, 3.315, 11.37], [6.986, 3.669, 9.854], [2.183, 1.842, 8.213], [8.112, 10.235, 7.875], [0.698, 2.908, 6.292], [2.942, 9.496, 15.083], [9.8, 2.844, 7.139], [-0.045, 5.167, 10.04], [0.983, 1.692, 9.307], [5.594, 0.103, 7.406], [3.875, 4.682, 12.102], [9.065, 6.566, 13.103], [1.512, 9.627, 7.881], [7.837, 6.428, 12.064], [10.091, 1.973, 8.476], [9.711, 6.586, 9.72], [4.423, 4.609, 9.716], [7.318, 10.379, 5.42], [6.348, 1.0, 9.694], [4.002, 5.745, 10.877], [6.865, 7.753, 12.133], [7.854, 5.862, 6.135], [1.434, 7.113, 6.118], [1.592, 8.946, 12.029], [2.79, 8.57, 9.81], [1.994, 0.681, 5.852], [9.397, 4.352, 7.506], [1.763, 7.844, 10.842], [0.93, -0.046, 11.905], [4.8, 2.966, 14.708], [5.933, 10.494, 16.532], [6.443, 8.941, 9.469], [5.011, 2.874, 6.217], [5.503, 6.865, 5.917], [4.252, 7.87, 5.924], [8.368, 6.58, 10.562], [5.552, 9.96, 11.636], [0.958, 0.432, 10.328], [9.069, 6.907, 8.23], [4.816, 9.271, 5.209], [0.285, 7.706, 10.181], [2.466, 6.392, 10.983], [7.522, 3.481, 11.382], [2.5, 8.381, 8.273], [2.096, 2.129, 6.608], [8.59, 2.023, 6.41], [5.922, 8.466, 10.963], [5.71, 4.23, 5.636], [5.738, 3.947, 8.9], [0.13, 3.968, 11.124], [7.194, 4.907, 12.154], [5.686, 1.076, 11.197], [1.048, 4.092, 12.432], [1.685, 7.072, 7.737], [0.053, 6.23, 5.999], [9.991, 10.393, 6.126], [1.025, 9.971, 6.351], [4.914, 7.123, 10.798], [6.66, 10.376, 8.587], [6.28, 5.552, 6.423], [3.852, 8.416, 7.391], [5.303, 1.534, 5.335], [3.381, 3.003, 6.183], [5.571, 2.79, 7.762], [1.128, 8.597, 5.523], [1.856, 0.99, 12.824], [5.718, 0.02, 5.782], [2.946, 6.941, 5.432], [9.204, 7.916, 16.923], [9.185, 0.14, 14.361], [5.735, 9.308, 20.635], [1.967, 5.925, 16.346], [7.749, 10.383, 18.787], [5.733, 4.061, 20.636], [7.333, 5.164, 18.764], [7.486, 3.735, 22.447], [7.485, 8.986, 22.448], [3.983, 5.175, 20.93], [3.987, 7.897, 18.536], [1.949, 3.539, 17.798], [9.014, 6.334, 18.219], [9.234, 9.309, 20.632], [0.492, 1.292, 22.395], [7.484, 10.424, 20.922], [0.589, 4.093, 16.584], [2.511, 1.737, 18.426], [3.992, 9.506, 17.106], [9.237, 1.334, 20.441], [3.986, 1.292, 22.394], [2.231, 4.062, 20.637], [9.943, -0.007, 12.515], [8.576, 0.415, 16.522], [3.985, 10.422, 20.923], [3.771, 10.511, 18.748], [0.482, 3.732, 22.455], [5.511, 5.39, 16.905], [2.972, 0.974, 16.548], [5.734, 6.585, 20.445], [2.234, 7.838, 22.027], [5.648, 1.651, 14.348], [2.234, 2.586, 22.022], [5.422, 6.183, 15.135], [9.234, 2.588, 22.023], [0.468, 7.578, 14.528], [2.822, 3.032, 12.152], [0.48, 8.986, 22.449], [0.484, 5.173, 20.93], [9.217, 1.371, 18.299], [4.183, 2.674, 18.854], [2.237, 1.339, 20.435], [8.323, 8.923, 14.829], [2.403, 6.507, 18.285], [3.98, 3.733, 22.451], [7.538, 9.188, 17.179], [5.651, 6.829, 18.383], [9.237, 4.058, 20.636], [7.477, 1.296, 22.392], [9.749, 3.148, 17.629], [0.49, 6.545, 22.399], [0.483, 10.425, 20.922], [7.189, 2.437, 17.662], [2.239, 6.588, 20.442], [2.233, 9.313, 20.64], [9.234, 6.584, 20.445], [7.486, 6.544, 22.4], [4.056, 5.364, 18.835], [5.634, 3.683, 18.193], [5.732, 1.335, 20.436], [3.985, 8.982, 22.448], [5.735, 7.836, 22.027], [0.539, 0.663, 18.647], [8.145, 1.801, 14.593], [9.234, 7.841, 22.024], [5.28, 4.428, 14.302], [5.167, 2.862, 16.319], [5.732, 2.587, 22.02], [7.486, 5.174, 20.927], [3.984, 6.542, 22.404], [0.448, 5.779, 18.679], [7.454, 7.712, 18.595], [6.793, 2.117, 11.908], [3.301, 2.658, 14.128], [3.692, 6.978, 14.504], [2.15, 8.285, 17.124], [9.547, 5.592, 16.227], [1.0, 2.561, 15.319], [9.098, 7.093, 14.99], [1.997, 1.023, 14.906], [5.663, 8.07, 16.658], [4.245, 1.819, 11.304], [0.483, -0.0, 15.137], [6.803, 1.573, 15.959], [2.152, 7.699, 15.279], [7.307, 6.504, 14.94]]}, "run_times": ["melt and quench of 2 cells with the learned potential PET-MAD, 64 runs (158 atoms): 1,997 to 5,531 s each on 4 vCPUs (AMD EPYC, Intel Xeon).", "r²SCAN relaxation, 128 runs (158 atoms): 118 to 1,079 s each on 16 vCPUs (AMD EPYC, Intel Xeon).", "HSE06 single point, 4 runs (158 atoms): 459 to 984 s each on 16 vCPUs (AMD EPYC, Intel Xeon)."]}